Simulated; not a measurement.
{"formula": "HfPdZnAl", "space_group": "F-43m", "property": "relaxed structure and formation energy", "method": {"name": "r²SCAN", "program": "dft", "known_error": "On alloys and other crystals with few anions or none in our tests, it missed measured formation enthalpies by 0.05 eV per atom and volumes by 1.5% on average. Its competing phases and elements may have used any of our builds. Put on one zero, their energies agreed within 0.13 meV per atom in nine of ten, but about one magnetic run in fifty ended in another state."}, "notes": ["A learned potential took the relaxation's first steps, and DFT finished it. No distortion of lower symmetry was looked for, except any that an order of spins or orbitals brings, so the crystal may be unstable against one.", "The values with spin–orbit coupling rest on a further run, with no atom moved. All the others leave it out.", "The hull is built from a list of measured and predicted phases of these elements, in the same method. Most of those were relaxed by a learned potential and then loosely by DFT, which in a few left the potential's cell as it was.", "In our tests the cohesive energies of 22 transition metals missed by 0.4 eV per atom on average, and a compound carries its elements' errors in proportion.", "The states at the Fermi level are averaged over about 0.1 eV.", "Our list of phases has no other structure of this formula, so none was compared."], "values": {"formation_energy_eV_per_atom": -0.549, "energy_above_hull_meV_per_atom": 79, "cohesive_energy_eV_per_atom": 4.43, "band_gap_eV": 0.0, "states_at_fermi_level_per_eV_per_atom": 0.31, "unenhanced_sommerfeld_coefficient_mJ_per_K2_per_mol_of_atoms": 0.72, "density_g_per_cm3": 9.73, "volume_Å3_per_atom": 16.1, "magnetic_order": "none", "formation_energy_with_spin_orbit_eV_per_atom": -0.546, "band_gap_with_spin_orbit_eV": 0.0, "states_at_fermi_level_with_spin_orbit_per_eV_per_atom": 0.31, "dimensions_of_bonding": 3, "is_polar": false, "nearest_neighbours_Å": {"Hf–Pd": 2.76, "Hf–Zn": 2.76, "Pd–Al": 2.76}, "neighbours": {"Hf": "4 Pd at 2.76 Å, 4 Zn at 2.76 Å and 6 Al at 3.18 Å", "Pd": "4 Hf at 2.76 Å, 4 Al at 2.76 Å and 6 Zn at 3.18 Å", "Zn": "4 Hf at 2.76 Å, 4 Al at 2.76 Å and 6 Pd at 3.18 Å", "Al": "4 Pd at 2.76 Å, 4 Zn at 2.76 Å and 6 Hf at 3.18 Å"}, "lowest_mixture_of_other_formulas": [{"formula": "HfZn2", "space_group": "Fd-3m", "share_of_atoms": 0.375, "formation_energy_eV_per_atom": -0.288, "structure_is_from": "the Materials Project"}, {"formula": "HfPdAl", "space_group": "P-62c", "share_of_atoms": 0.375, "formation_energy_eV_per_atom": -0.77, "structure_is_by_analogy": true}, {"formula": "PdAl", "space_group": "P2_13", "share_of_atoms": 0.25, "formation_energy_eV_per_atom": -0.926, "structure_is_from": "the Materials Project"}], "energy_above_that_mixture_meV_per_atom": 79}, "structure": {"cell": {"a": 6.363}, "sites": [["Hf", "4a", 0, 0, 0], ["Pd", "4c", 0.25, 0.25, 0.25], ["Zn", "4d", 0.75, 0.75, 0.75], ["Al", "4b", 0.5, 0.5, 0.5]], "relaxed_in": "r²SCAN", "before_relaxation": {"source": "a calculated one from the Alexandria database", "space_group": "F-43m", "cell": {"a": 6.408}, "sites": [["Hf", "4a", 0, 0, 0], ["Pd", "4c", 0.25, 0.25, 0.25], ["Zn", "4d", 0.75, 0.75, 0.75], ["Al", "4b", 0.5, 0.5, 0.5]]}}, "notes_on_the_results": {"notes": ["The formation energy is relative to hcp Hf, fcc Pd (ferromagnetic in r²SCAN, unlike the real metal; the moments lower that metal by about 10 meV per Pd atom), hcp Zn and fcc Al.", "No lower state came from starting with parallel spins."]}, "run_times": {"relaxation_and_ground_state": ["The learned potential PET-MAD, first guess at the structure, which DFT may not use (4 atoms): 17 s on 4 vCPUs (AMD EPYC).", "r²SCAN single point, 4 runs (4 atoms): from 5 s (8×8×8 k-mesh, light settings) to 7 s (8×8×8 k-mesh, spin-polarised, light settings) on 4 vCPUs, summing to 25 s.", "r²SCAN relaxation, 2 runs (4 atoms): 7 s (9×9×9 k-mesh, 5 steps) and 15 s (15×15×15 k-mesh, 4 steps) on 4 vCPUs (AMD EPYC).", "r²SCAN single point with band energies (4 atoms, 9×9×9 k-mesh, bands at 132 k-points): 9 s on 4 vCPUs (AMD EPYC).", "r²SCAN single point with density of states (4 atoms, 13×13×13 k-mesh): 9 s on 4 vCPUs (AMD EPYC).", "r²SCAN+SOC single point with density of states (4 atoms, 13×13×13 k-mesh): 14 s on 16 vCPUs (AMD EPYC).", "Together these used 9.2 vCPU-minutes."]}}